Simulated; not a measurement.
{"formula": "AgPb2IBr4", "space_group": "C2/m", "property": "relaxed structure and formation energy", "method": {"name": "r²SCAN+rVV10", "program": "dft"}, "notes": ["The values with spin–orbit coupling rest on a further run, with no atom moved. All the others leave it out. In our tests on four compounds of Pb, formation energies lay 0.12 eV per atom below measured enthalpies on average without the coupling, and 0.03 below with it.", "The hull is built from a list of measured and predicted phases of these elements, in the same method. Most of those were relaxed by a learned potential and then loosely by DFT, which in a few left the potential's cell as it was.", "In our tests the cohesive energies of 22 transition metals missed by 0.4 eV per atom on average, and a compound carries its elements' errors in proportion.", "Without spin–orbit coupling, which lowers free atoms of Tl, Pb, Bi and Po, the cohesive energy is too high.", "A label such as Br1 counts that element's sites, in the structure's order.", "The formation energy is relative to fcc Ag, fcc Pb, solid I₂ and solid Br₂.", "Our list of phases has no other structure of this formula, so none was compared.", "r²SCAN+rVV10 puts Cu's and Ag's filled d levels too high, so such a compound's gap is typically 1 to 2 eV too narrow, and can close.", "With spin–orbit coupling a gap in r²SCAN+rVV10 is usually too narrow, so it needn't be nearer the real one than the gap without."], "caution": "Some of these results are doubtful; see the notes after them.", "structure": {"cell": {"a": 13.337, "b": 4.263, "c": 9.236, "beta": 113.01}, "sites": [["Ag", "2a", 0, 0, 0], ["Pb", "4i", 0.1883, 0, 0.728], ["I", "2d", 0, 0.5, 0.5], ["Br", "4i", 0.1663, 0, 0.309], ["Br", "4i", 0.3745, 0, 0.0575]], "relaxed_in": "r²SCAN+rVV10", "before_relaxation": {"source": "a calculated one from the Alexandria database", "space_group": "C2/m", "cell": {"a": 14.234, "b": 4.284, "c": 10.661, "beta": 120.58}, "sites": [["Ag", "2a", 0, 0, 0], ["Pb", "4i", 0.1819, 0, 0.7587], ["I", "2d", 0, 0.5, 0.5], ["Br", "4i", 0.1763, 0, 0.2675], ["Br", "4i", 0.3805, 0, 0.0748]]}}, "values": {"formation_energy_eV_per_atom": -0.829, "energy_above_hull_meV_per_atom": 29, "cohesive_energy_eV_per_atom": 2.92, "band_gap_eV": 2.74, "gap_is_direct": false, "least_direct_gap_eV": 2.89, "density_g_per_cm3": 6.66, "volume_Å3_per_atom": 30.21, "magnetic_order": "none", "formation_energy_with_spin_orbit_eV_per_atom": -0.757, "band_gap_with_spin_orbit_eV": 2.0, "least_direct_gap_with_spin_orbit_eV": 2.11, "dimensions_of_bonding": 3, "is_polar": false, "nearest_neighbours_Å": {"Ag–Br": 2.85, "Pb–Br": 2.99, "Pb–I": 3.34}, "neighbours": {"Ag": "6 Br (2 at 2.85 and 4 at 2.88 Å) [AgBr₆ octahedron, angles 84 to 96°]", "Pb": "5 Br (2 at 2.99, 1 at 3.09 and 2 at 3.24 Å) and 2 I at 3.34 Å [1 more Br at 3.77 Å]", "I": "4 Pb at 3.34 Å", "Br1": "1 Ag at 2.85 Å and 2 Pb at 2.99 Å", "Br2": "2 Ag at 2.88 Å and 3 Pb (1 at 3.09 and 2 at 3.24 Å)"}, "lowest_mixture_of_other_formulas": [{"formula": "PbBr2", "space_group": "Pnma", "share_of_atoms": 0.75, "formation_energy_eV_per_atom": -1.055, "structure_is_from": "the Materials Project"}, {"formula": "AgI", "space_group": "P6_3mc", "share_of_atoms": 0.25, "formation_energy_eV_per_atom": -0.269, "structure_is_from": "the Materials Project"}], "energy_above_that_mixture_meV_per_atom": 29}, "notes_on_the_results": {"notes": ["DFT reaches this structure both by itself and after a learned potential has taken the relaxation's first steps. No distortion of lower symmetry was looked for, except any that an order of spins or orbitals brings, so the crystal may be unstable against one.", "The crystal's relaxation moved far from the starting structure.", "Through its 6 Br, Ag shares edges with 2 Ag and 6 Pb, and corners with 4 Pb. Through its 2 I and 5 Br, Pb shares faces with 2 Pb, edges with 3 Ag and 3 Pb, and corners with 2 Ag and 2 Pb.", "No moments survive from a start with parallel spins.", "The band gap is indirect, from the zone-boundary point k = (0, 0, 0.5) to a point near k = (0.47, 0, −0.41). At their nearest, the two edges' k-points lie 0.27 Å⁻¹ apart. The least direct gap lies at the zone-boundary point k = (1, 0, 0). Here k is in the reciprocal axes of the conventional cell."], "on_the_method": {"known_error": "On compounds with a large volume per atom in our tests, it missed measured formation enthalpies by 0.06 eV per atom and volumes by 1.7% on average. Its competing phases and elements may have used any of our builds. Put on one zero, their energies agreed within 0.13 meV per atom in nine of ten, but about one magnetic run in fifty ended in another state."}}, "run_times": {"relaxation_and_ground_state": ["The learned potential PET-MAD, first guess at the structure, which DFT may not use (8 atoms): 14 s on 4 vCPUs (AMD EPYC).", "r²SCAN+rVV10 single point, 3 runs (8 atoms): from 10 s (30 k-points) to 19 s (36 k-points, spin-polarised) on 4 vCPUs (Intel Xeon), summing to 44 s.", "r²SCAN+rVV10 relaxation, 4 runs (8 atoms): from 13 s (36 k-points, 2 steps) to 34 s (36 k-points, 9 steps) on 4 vCPUs (Intel Xeon), summing to 98 s.", "r²SCAN+rVV10 relaxation (8 atoms, 180 k-points, 5 steps): 25 s on 16 vCPUs (Intel Xeon).", "r²SCAN+rVV10 single point with band energies (8 atoms, 36 k-points, bands at 90 k-points): 8 s on 16 vCPUs (Intel Xeon).", "r²SCAN+rVV10 single point with band energies, 2 runs (8 atoms, 36 k-points): 17 s (bands at 20 k-points) and 22 s (bands at 42 k-points) on 4 vCPUs (Intel Xeon).", "r²SCAN+rVV10+SOC single point with band energies, 2 runs (8 atoms, 30 k-points): 9 s (bands at 11 k-points) and 9 s (with a search for the band edges over many further k-points) on 16 vCPUs (Intel Xeon).", "Together these used 27 vCPU-minutes."]}}